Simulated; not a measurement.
{"formula": "K2SnBr6", "space_group": "Fm-3m", "property": "refractive index and optical absorption", "method": {"name": "r²SCAN+rVV10 by independent particles, moved to HSE06's gap, without excitons, local fields, phonons or spin–orbit coupling", "program": "dft", "known_error": "In our tests on 54 crystals with direct gaps over 1.2 eV, it missed the refractive index measured below the gap by 3% on average, while Abbe numbers were about a quarter too high, and absorption near the edge was often only half the measured."}, "notes": ["The onsets share the error of HSE06's gap. In our tests on 31 oxides and halides of Zn, Cd, Ga, In, Ge, Sn or Sb, HSE06's gap was nearly always narrower than the measured one, by 0.55 eV on average.", "The remaining notes are on the crystal's structure and ground state.", "A real form can lie above another if it is made at high pressure or temperature. DFT can also misrank two forms, as r²SCAN puts rutile above anatase, and hcp Co above bcc.", "The gap of a halide in r²SCAN+rVV10 is typically 25 to 35% too narrow, by our tests."], "caution": "Some of these results are doubtful; see the notes after them.", "structure": {"cell": {"a": 10.495}, "sites": [["K", "8c", 0.25, 0.25, 0.25], ["Sn", "4a", 0, 0, 0], ["Br", "24e", 0.2484, 0, 0]], "relaxed_in": "r²SCAN+rVV10", "starting_structure": "a calculated one from the Materials Project"}, "values": {"refractive_index_at_long_wavelengths": 1.88, "electronic_permittivity": 3.54, "refractive_index_at_589_nm": 1.96, "abbe_number": null, "onset_of_direct_absorption_at_1_per_μm_eV": 2.75, "onset_above_band_gap_eV": 0.59, "onset_of_direct_absorption_at_10_per_μm_eV": 3.67, "direct_absorption_at_589_nm_per_μm": 0, "efficiency_of_an_ideal_solar_cell_0.5_μm_thick_by_direct_absorption_percent": 6.0}, "ground_state": {"method": "r²SCAN+rVV10", "program": "dft", "energy_above_hull_meV_per_atom": 16, "magnetic_order": "none"}, "notes_on_the_results": {"notes": ["Every transition is moved up by 0.67 eV, which makes the least direct gap 2.16 eV, as in HSE06. That is also its band gap.", "The transition across r²SCAN+rVV10's least direct gap, at Γ, is forbidden or nearly so: its Kane energy 2|p|²/m is under 0.01 eV. The first transition at that point whose mean Kane energy is 1 eV or more lies 0.58 eV higher.", "Direct absorption that is under 1 per μm, but can still matter in a thick piece, begins at the least direct gap of 2.16 eV.", "Up to 9 eV, the mean ε₂, smoothed by 0.1 eV, has peaks of 1.3 at 3.8 eV and 4.8 at 6.7 eV.", "The index rises by 0.0865 from 656 to 486 nm, for an Abbe number of 11.1, which doesn't count, since the crystal absorbs at or near those wavelengths.", "Sunlight (AM1.5G) offers 11.3 mA/cm² above the band gap of 2.16 eV, of which a film 500 nm thick on a mirror, with no reflection at its front, absorbs 3.5. With only the radiative loss of a perfect absorber with that gap, a film's efficiency would be 6.0%.", "Spin–orbit coupling, which is left out, narrows the least direct gap by 0.11 eV, and may move the onsets by as much. The absorption at 589 nm could then be much stronger.", "The remaining notes are on the crystal's structure and ground state.", "The crystal lies 16 meV per atom above another structure of this formula, one from the Materials Project in space group P2_1/c."]}, "run_times": {"this_property": ["HSE06 single point (9 atoms, 4×4×4 k-mesh): 11 s on 16 vCPUs (AMD EPYC).", "r²SCAN+rVV10 single point with independent-particle optics (9 atoms, 4×4×4 k-mesh, 88 bands, k·p interpolation between the k-points): 30 s on 4 vCPUs (AMD EPYC).", "r²SCAN+rVV10 single point with independent-particle optics (9 atoms, 4×4×4 k-mesh, 1 k-point for the optics, 16 empty bands): 18 s on 4 vCPUs (AMD EPYC).", "Together these used 6.1 vCPU-minutes."]}}